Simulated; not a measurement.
{"material": "amorphous SiO₂/largely crystalline HfO₂ with an oxide layer of 50% Al and 50% Eu", "family": "dipole layers between amorphous silica and largely crystalline hafnia", "design": {"dopant": "Eu", "codopant": "Al", "share": 50}, "added_cations_1e14_per_cm2": {"Al": 3.63, "Eu": 3.63}, "method": "Learned potentials made this structure. NEP89 quenched the two films, and PET-MAD relaxed them, and then, with every mass set to 25 u, melted the middle of the stack at 5000 K, held it at 3200 K for 4.5 ps, cooled it to 1400 K in 9 ps and then to 100 K, and relaxed it. r²SCAN in VASP at 420 eV (PAW, Γ point, dipole correction) then relaxed it for up to 12 steps, towards 0.12 eV/Å. Atoms tagged 0 stayed where the potentials put them, and those tagged 2 moved as one body. A threshold shift is the vacuum step of a blank, which is the same stack with a layer of HfO₂, less this stack's. The learned potential is poor for open 4f shells, so it melted Y in place of Eu, and only the DFT relaxation tells the two apart. There Eu is trivalent, with its 4f electrons held in the core, so their levels are left out of the gap. Our DFT code has no PAW file of Eu, Gd or Yb with 4f in the core, so VASP calculated these cells. The undoped ones are our DFT code's.", "check_against_measurements": "This method missed its check: for six elements, differences between mean shifts were 0.32 V off, where 0.25 was allowed and predicting no change gives 0.44. That supports a large change's direction, and not its size. The other quantities are unchecked. Measured with Al alone, in other stacks: +40 mV for each 10¹⁴/cm² (Suarez-Segovia et al., IEEE Electron Device Letters), and +0.12 V for 0.56 nm of its oxide (Zheng et al., IEEE Transactions on Electron Devices, 2022). No measured shift was compared for Eu.", "limits": "There is no silicon channel, gate metal or fixed charge, and the layer was put at the interface by hand. The potentials have no explicit long-range electrostatics. PET-MAD's energies favour large dipoles more than r²SCAN's do, so it probably exaggerates differences between layers. The slab's free faces can set its gap. The melt's height is fixed by an assumed volume for each oxide, which the added thickness mostly repeats.", "note": "This is one small glass. Its step scatters from glass to glass by 0.6 to 1.2 V, depending on the layer, so only the mean of many is a prediction. A state's shares are of its weight inside VASP's PAW spheres, and another division would give other shares.", "zero_of_the_shifts": "The blank only adds HfO₂ to HfO₂, which should shift nothing, yet its vacuum step lies 0.26 ± 0.05 V from that of the stack with no layer, for an unknown cause. So the zero of these shifts is unsure by about that much, and those from the blank were mostly more negative than the measured ones. This layer's mean shift is negative from the blank and positive from the stack with no layer, so the calculation doesn't show which way it moves a threshold.", "threshold_shift_of_all_cells_V": {"mean": -0.202, "standard_error": 0.072, "cells": 128, "mean_from_the_stack_with_no_layer": 0.062}, "r2SCAN": {"vacuum_step_hafnia_less_silica_eV": -0.024, "slab_gap_eV": 3.947, "highest_filled_state_shares": {"O": 0.96, "Si": 0.0, "Hf": 0.01, "Al": 0.01, "Eu": 0.02}, "lowest_empty_state_shares": {"O": 0.51, "Si": 0.26, "Hf": 0.01, "Al": 0.01, "Eu": 0.21}, "threshold_shift_V": -1.342, "largest_force_left_eV_per_angstrom": 0.164, "dopants": {"Al": {"effective_coordination_number": 4.32, "oxygen_bond_angstrom": 1.811, "share_of_its_oxygens_on_Si": 0.43, "share_of_its_oxygens_on_Hf": 0.29}, "Eu": {"effective_coordination_number": 4.96, "oxygen_bond_angstrom": 2.316, "share_of_its_oxygens_on_Si": 0.45, "share_of_its_oxygens_on_Hf": 0.4}}, "Si_O_Si_bridges": 42, "oxygens_on_one_Si": 12, "O_O_bonds": 0}, "structure_from_the_learned_potentials": {"cell_angstrom": [10.5, 10.5, 29.0], "elements": "O O O O O Si Si O Si Si Si Si O O O O O O Si O O O Si O Si Si O Si Si O O O O O O Si O O O O Si O O O O Si Si Si O O O Si Si Si O O O O O O O Si O O O Si O O Si Si O O Hf O O O Hf Hf O O O O Hf O O Hf O O Hf O Hf O O O Hf O O O O O Hf Hf O O O O O O O Hf O O O O O O O Hf Hf Hf Hf O O O O O Hf O O Hf Hf O O Hf Hf O O Hf Hf O Hf Hf O O O Al Eu Eu O O O Al O Eu Eu O O O O O O O Al Al", "tags": "00011101110100101100001110110011101000110001010010101100001001111000111112211211212111211122221112222112222221121112112221112222221211211211122111111111111111111111", "positions_angstrom": [[0.65, 7.372, 8.699], [7.923, 1.244, 8.928], [8.606, 9.774, 5.915], [0.794, 3.83, 12.187], [4.756, 1.772, 11.707], [7.659, 7.033, 10.071], [7.054, 9.508, 6.357], [6.588, 8.045, 10.721], [7.786, 2.86, 9.267], [5.344, 7.848, 11.74], [3.577, 5.791, 7.29], [5.354, 1.545, 16.269], [9.646, 9.429, 8.222], [1.666, 3.479, 5.363], [9.072, 7.827, 10.263], [0.365, 2.667, 7.461], [1.086, 7.967, 14.422], [4.328, 6.855, 10.898], [6.63, 6.561, 7.093], [2.725, 1.775, 6.984], [2.504, 6.864, 6.691], [7.392, 6.573, 8.537], [0.46, 2.354, 12.777], [0.519, 1.322, 11.423], [7.006, 7.203, 14.438], [6.426, 0.661, 8.665], [6.197, 3.015, 9.705], [7.888, 4.317, 11.738], [10.016, 9.482, 6.654], [9.395, 3.806, 5.59], [10.491, 6.412, 12.599], [7.663, 5.725, 10.978], [3.888, 2.206, 16.364], [0.58, 0.2, 6.471], [5.427, 0.224, 9.856], [1.262, 1.297, 7.474], [8.175, 3.65, 7.903], [7.003, 2.709, 5.664], [8.581, 3.349, 10.592], [5.806, 7.317, 13.24], [0.353, 3.848, 6.314], [1.536, 0.612, 8.903], [5.041, 6.431, 7.381], [4.129, 4.218, 10.76], [3.737, 4.37, 6.544], [4.48, 0.256, 11.161], [5.783, 1.675, 5.973], [3.136, 2.977, 5.979], [7.605, 5.776, 14.902], [4.432, 2.27, 5.246], [1.602, 1.822, 13.777], [7.929, 3.869, 6.316], [3.376, 5.603, 10.331], [1.375, 0.341, 10.488], [6.676, 9.743, 7.93], [6.801, 7.912, 6.188], [5.627, 1.62, 7.607], [6.175, 0.134, 5.531], [4.803, 9.386, 12.03], [0.434, 5.36, 6.931], [0.163, 8.031, 6.238], [10.251, 8.504, 9.405], [0.548, 9.369, 10.588], [6.408, 3.752, 12.149], [2.881, 0.108, 10.984], [0.928, 6.899, 7.144], [2.892, 5.455, 8.721], [7.207, 5.324, 6.206], [5.324, 3.177, 11.092], [1.26, 5.356, 12.443], [1.978, 5.822, 11.065], [2.257, 5.508, 13.705], [10.343, 2.39, 18.31], [1.508, 0.084, 21.741], [10.252, 8.19, 23.751], [3.217, 6.461, 20.083], [6.655, 7.664, 18.351], [3.255, 1.501, 22.225], [2.693, 7.4, 16.173], [8.535, 1.077, 18.085], [6.757, 0.131, 23.696], [10.192, 6.462, 20.118], [10.253, 6.75, 22.228], [10.239, 1.203, 20.05], [8.637, 3.668, 17.843], [8.581, 5.106, 19.594], [5.004, 7.864, 21.938], [3.397, 1.237, 19.946], [1.529, 10.29, 19.605], [1.556, 1.163, 18.179], [5.005, 9.337, 23.326], [8.516, 5.336, 21.742], [3.254, 0.132, 23.698], [8.501, 7.862, 21.94], [3.177, 2.56, 18.259], [1.338, 6.445, 18.193], [9.568, 2.32, 13.59], [6.751, 8.19, 23.754], [5.004, 2.615, 21.934], [6.756, 5.38, 23.697], [5.005, 4.087, 23.325], [1.452, 5.039, 19.623], [1.598, 8.935, 18.002], [10.257, 5.381, 23.701], [3.255, 5.382, 23.699], [3.255, 8.192, 23.752], [8.516, 0.084, 21.742], [1.507, 5.334, 21.742], [10.257, 0.13, 23.699], [10.15, 7.73, 18.352], [10.376, 5.46, 15.178], [8.505, 2.613, 21.939], [3.207, 3.985, 19.804], [6.74, 6.498, 20.054], [3.286, 9.158, 19.832], [1.504, 7.862, 21.941], [10.235, 1.756, 16.224], [3.171, 7.594, 18.397], [3.253, 6.752, 22.227], [6.752, 6.751, 22.228], [1.505, 9.337, 23.327], [4.968, 6.389, 18.143], [6.909, 3.987, 19.865], [10.205, 9.196, 19.737], [5.009, 0.088, 21.741], [10.257, 2.94, 23.749], [8.505, 9.336, 23.327], [6.753, 2.941, 23.75], [1.508, 2.613, 21.938], [1.507, 4.086, 23.326], [8.418, 10.303, 19.656], [3.257, 2.94, 23.751], [6.764, 2.435, 16.219], [5.025, 5.013, 19.642], [6.754, 1.503, 22.226], [10.246, 3.904, 19.805], [10.14, 10.266, 14.447], [8.508, 4.086, 23.326], [4.971, 10.322, 19.551], [6.788, 1.224, 20.073], [6.924, 2.549, 18.41], [10.256, 1.499, 22.225], [5.006, 5.337, 21.74], [1.49, 3.668, 17.968], [8.225, 9.025, 18.003], [0.938, 0.892, 15.072], [10.294, 8.726, 12.955], [4.413, 9.055, 15.579], [2.225, 10.224, 15.603], [5.54, 0.31, 15.27], [8.44, 7.75, 13.725], [9.247, 6.046, 13.905], [6.462, 8.072, 15.693], [8.818, 3.518, 15.252], [8.757, 10.242, 16.169], [8.681, 4.576, 13.078], [5.092, 3.487, 18.291], [10.158, 8.59, 16.507], [5.501, 0.962, 17.877], [6.597, 9.131, 19.816], [4.801, 8.9, 17.787], [8.446, 6.512, 18.116], [1.497, 6.342, 15.017], [1.375, 8.769, 16.058]]}, "structure_after_r2SCAN": {"cell_angstrom": [10.5, 10.5, 29.0], "elements": "O O O O O Si Si O Si Si Si Si O O O O O O Si O O O Si O Si Si O Si Si O O O O O O Si O O O O Si O O O O Si Si Si O O O Si Si Si O O O O O O O Si O O O Si O O Si Si O O Hf O O O Hf Hf O O O O Hf O O Hf O O Hf O Hf O O O Hf O O O O O Hf Hf O O O O O O O Hf O O O O O O O Hf Hf Hf Hf O O O O O Hf O O Hf Hf O O Hf Hf O O Hf Hf O Hf Hf O O O Al Eu Eu O O O Al O Eu Eu O O O O O O O Al Al", "tags": "00011101110100101100001110110011101000110001010010101100001001111000111112211211212111211122221112222112222221121112112221112222221211211211122111111111111111111111", "positions_angstrom": [[0.65, 7.372, 8.699], [7.923, 1.244, 8.928], [8.606, 9.774, 5.915], [0.597, 3.722, 12.008], [4.755, 1.774, 11.693], [7.641, 7.011, 10.079], [7.054, 9.508, 6.357], [6.529, 7.994, 10.702], [7.778, 2.859, 9.259], [5.265, 7.839, 11.698], [3.577, 5.791, 7.29], [5.16, 1.409, 15.896], [9.646, 9.429, 8.222], [1.666, 3.479, 5.363], [9.039, 7.847, 10.255], [0.365, 2.667, 7.461], [1.197, 7.854, 14.131], [4.225, 6.858, 10.901], [6.63, 6.561, 7.093], [2.725, 1.775, 6.984], [2.504, 6.864, 6.691], [7.392, 6.573, 8.537], [0.242, 2.25, 12.611], [0.38, 1.229, 11.277], [6.974, 7.171, 14.323], [6.426, 0.661, 8.665], [6.187, 3.01, 9.69], [7.892, 4.282, 11.723], [10.016, 9.482, 6.654], [9.395, 3.806, 5.59], [10.382, 6.291, 12.489], [7.664, 5.706, 10.976], [3.709, 2.095, 16.006], [0.58, 0.2, 6.471], [5.412, 0.224, 9.845], [1.262, 1.297, 7.474], [8.175, 3.65, 7.903], [7.003, 2.709, 5.664], [8.582, 3.342, 10.564], [5.685, 7.338, 13.226], [0.353, 3.848, 6.314], [1.536, 0.612, 8.903], [5.041, 6.431, 7.381], [4.124, 4.218, 10.744], [3.737, 4.37, 6.544], [4.461, 0.27, 11.151], [5.783, 1.675, 5.973], [3.136, 2.977, 5.979], [7.498, 5.741, 14.792], [4.432, 2.27, 5.246], [1.404, 1.773, 13.608], [7.929, 3.869, 6.316], [3.324, 5.575, 10.331], [1.365, 0.302, 10.459], [6.676, 9.743, 7.93], [6.801, 7.912, 6.188], [5.627, 1.62, 7.607], [6.175, 0.134, 5.531], [4.763, 9.38, 11.99], [0.434, 5.36, 6.931], [0.163, 8.031, 6.238], [10.236, 8.486, 9.387], [0.612, 9.301, 10.514], [6.405, 3.741, 12.13], [2.86, 0.137, 10.993], [0.928, 6.899, 7.144], [2.892, 5.455, 8.721], [7.207, 5.324, 6.206], [5.314, 3.179, 11.083], [1.123, 5.212, 12.324], [1.886, 5.721, 10.985], [2.154, 5.286, 13.558], [10.222, 2.173, 17.982], [1.384, -0.186, 21.344], [10.128, 7.92, 23.354], [3.117, 6.198, 19.706], [6.557, 7.427, 18.019], [3.131, 1.231, 21.827], [2.642, 7.22, 15.926], [8.386, 0.81, 17.688], [6.632, -0.139, 23.298], [10.064, 6.204, 19.728], [10.129, 6.48, 21.83], [10.087, 0.945, 19.671], [8.476, 3.414, 17.538], [8.445, 4.849, 19.226], [4.88, 7.594, 21.54], [3.279, 0.983, 19.561], [1.412, 10.047, 19.238], [1.416, 0.939, 17.827], [4.88, 9.067, 22.929], [8.391, 5.066, 21.344], [3.13, -0.138, 23.3], [8.377, 7.592, 21.542], [3.042, 2.337, 17.924], [1.253, 6.231, 17.853], [9.288, 2.12, 13.278], [6.626, 7.92, 23.356], [4.88, 2.346, 21.537], [6.632, 5.11, 23.299], [4.88, 3.817, 22.927], [1.335, 4.801, 19.248], [1.486, 8.724, 17.656], [10.133, 5.111, 23.304], [3.13, 5.112, 23.302], [3.131, 7.922, 23.354], [8.391, -0.186, 21.344], [1.383, 5.064, 21.345], [10.132, -0.14, 23.302], [10.033, 7.471, 18.008], [10.354, 5.482, 15.106], [8.381, 2.343, 21.542], [3.086, 3.743, 19.436], [6.619, 6.241, 19.681], [3.166, 8.916, 19.482], [1.38, 7.592, 21.543], [10.149, 1.721, 15.93], [3.079, 7.373, 18.062], [3.129, 6.482, 21.829], [6.628, 6.481, 21.83], [1.381, 9.067, 22.929], [4.869, 6.175, 17.779], [6.772, 3.738, 19.508], [10.119, 8.951, 19.379], [4.885, -0.182, 21.344], [10.132, 2.67, 23.351], [8.381, 9.066, 22.929], [6.629, 2.671, 23.353], [1.383, 2.343, 21.54], [1.383, 3.816, 22.929], [8.327, 10.062, 19.288], [3.133, 2.67, 23.353], [6.582, 2.278, 15.883], [4.901, 4.78, 19.268], [6.63, 1.233, 21.828], [10.12, 3.67, 19.441], [10.096, 10.138, 14.277], [8.384, 3.816, 22.928], [4.841, 10.072, 19.167], [6.652, 0.965, 19.682], [6.768, 2.297, 18.082], [10.132, 1.23, 21.827], [4.882, 5.067, 21.343], [1.364, 3.436, 17.638], [8.191, 8.722, 17.738], [0.857, 0.788, 14.913], [10.295, 8.629, 12.741], [4.28, 8.888, 15.199], [2.149, 10.097, 15.35], [5.326, 0.224, 14.829], [8.377, 7.7, 13.592], [9.199, 5.987, 13.884], [6.571, 8.14, 15.563], [8.582, 3.281, 15.084], [8.477, 9.853, 15.807], [8.669, 4.509, 13.066], [4.963, 3.252, 17.95], [10.065, 8.297, 16.144], [5.323, 0.75, 17.472], [6.473, 8.904, 19.428], [4.676, 8.691, 17.448], [8.32, 6.255, 17.761], [1.481, 6.214, 14.851], [1.284, 8.636, 15.792]]}, "run_times": ["melt and quench of 2 cells with the learned potential PET-MAD, 64 runs (164 atoms): 2,429 to 6,359 s each on 4 vCPUs (AMD EPYC, Intel Xeon).", "r²SCAN relaxation in VASP, 128 runs (164 atoms): 1,006 to 4,947 s each on 16 vCPUs (AMD EPYC, Intel Xeon).", "HSE06 single point in VASP, 4 runs (164 atoms): 1,212 to 1,855 s each on 16 vCPUs (AMD EPYC)."]}